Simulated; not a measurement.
{"formula": "Tb3Au5Zn", "space_group": "Cmcm", "property": "electric field gradients and quadrupole couplings", "method": {"name": "r²SCAN", "program": "our DFT code", "known_error": "These runs use's own PAW data, which differ from the ground state's."}, "notes": ["The gradients are for atoms at rest. Vzz is the tensor's principal value of largest size. A coupling is the size of eQVzz/h, for the isotope's tabulated quadrupole moment Q (Stone, IAEA, INDC(NDS)-0833, 2021). A site's number counts its element's sites in the structure's order.", "Spin–orbit coupling is left out, which can move the gradients at and beside Au. In our tests it moved some heavy elements' by next to nothing, and Bi's in Bi₂Se₃ by over half.", "In our tests on five metals of lanthanides with 4f in the core, each relaxed in both codes, our DFT code's and VASP's gradients at atoms other than the lanthanide and Pt differed by up to a quarter, and small ones and their asymmetries by more.", "Any hyperfine field from the 4f moments of Tb is left out.", "The remaining notes are on the crystal's structure and ground state.", "Tb is calculated as trivalent, with its 4f electrons held in the core, so their moment and levels are left out. Its PAW file is pslibrary's, regenerated with an added f projector that was set by agreement with VASP.", "The ground state's values with spin–orbit coupling are our DFT code's without it, plus the changes that VASP finds in r²SCAN, since our DFT code can't add it with our PAW files that hold 4f electrons in the core."], "caution": "Some of these results are doubtful; see the notes after them.", "structure": {"cell": {"a": 7.41, "b": 14.999, "c": 13.38}, "sites": [["Tb", "4c", 0, 0.0748, 0.25], ["Tb", "4c", 0, 0.6782, 0.25], ["Tb", "8f", 0, 0.1184, 0.55], ["Tb", "8f", 0, 0.3699, 0.0374], ["Au", "8g", 0.1912, 0.8732, 0.25], ["Au", "16h", 0.2133, 0.2166, 0.1031], ["Au", "16h", 0.2152, 0.4722, 0.6055], ["Zn", "4c", 0, 0.2816, 0.25], ["Zn", "4c", 0, 0.4662, 0.25]], "relaxed_in": "r²SCAN", "starting_structure": "a calculated one from the Materials Project"}, "values": {"sites": {"Tb1": {"Vzz_1e21_V_per_m2": null}, "Tb2": {"Vzz_1e21_V_per_m2": null}, "Tb3": {"Vzz_1e21_V_per_m2": null}, "Tb4": {"Vzz_1e21_V_per_m2": null}, "Au1": {"Vzz_1e21_V_per_m2": -17.3, "asymmetry": 0.46, "Vzz_axis": "along a (towards a neighbouring Au)", "isotope": "197Au", "quadrupole_coupling_size_MHz": 228, "highest_NQR_line_MHz": 118}, "Au2": {"Vzz_1e21_V_per_m2": 22.0, "asymmetry": 0.14, "Vzz_axis": "at 85° to its shortest bond (to Zn)", "isotope": "197Au", "quadrupole_coupling_size_MHz": 291, "highest_NQR_line_MHz": 146}, "Au3": {"Vzz_1e21_V_per_m2": 22.1, "asymmetry": 0.18, "Vzz_axis": "at 88° to its shortest bond (to Zn)", "isotope": "197Au", "quadrupole_coupling_size_MHz": 292, "highest_NQR_line_MHz": 147}, "Zn1": {"Vzz_1e21_V_per_m2": 2.09, "asymmetry": 0.18, "isotope": "67Zn", "quadrupole_coupling_size_MHz": 6.16, "highest_NQR_line_MHz": 1.84}, "Zn2": {"Vzz_1e21_V_per_m2": 2.07, "asymmetry": 0.23, "isotope": "67Zn", "quadrupole_coupling_size_MHz": 6.11, "highest_NQR_line_MHz": 1.81}}}, "ground_state": {"method": "r²SCAN", "program": "our DFT code", "energy_above_hull_meV_per_atom": 4, "magnetic_order_without_4f_moments": "none"}, "notes_on_the_results": {"notes": ["In 10²¹ V/m², Vzz comes out as −2.64 (asymmetry 0.38) at Tb1, +2.2 (asymmetry 0.47) at Tb2, −8.93 (asymmetry 0.15) at Tb3 and −7.97 (asymmetry 0.25) at Tb4. That isn't given as a value, since the 4f electrons are frozen as a round shell, which leaves out their own gradient.", "By Löwdin's projections in our DFT code, Au1's d orbitals hold 9.65 electrons, and dxy + dx²−y² − (dxz + dyz)/2 − dz² is +0.01, with z along the axis of Vzz; Au2's d orbitals hold 9.61 electrons, and dxy + dx²−y² − (dxz + dyz)/2 − dz² is +0.02, with z along the axis of Vzz; Au3's d orbitals hold 9.61 electrons, and dxy + dx²−y² − (dxz + dyz)/2 − dz² is +0.02, with z along the axis of Vzz. These counts move charge from anions to cations, so they compare only between sites with like neighbours, and to about 0.03 electron. A positive imbalance makes Vzz more positive, but uneven p orbitals, which aren't counted, often outweigh it.", "The gradient at Au1, Au2 and Au3 is less sure than the known error says. Those of linear gold(I) were 11 to 38% too small, and those of square-planar gold(III) up to 1.9 mm/s off, most of all where the measured one is near zero.", "At Zn1 and Zn2, a coarser mesh of k-points may change the gradient by up to a quarter, or by 0.04 × 10²¹ V/m² where it is small."]}, "run_times": {"this_property": ["Our DFT code, r²SCAN single point with electric field gradients (36 atoms, 144 k-points): 2.0 min on 16 vCPUs (Intel Xeon).", "Our DFT code, r²SCAN single point with electric field gradients on a coarser k-mesh as a check (36 atoms, 81 k-points): 4.0 min on 4 vCPUs (Intel Xeon).", "Our DFT code, r²SCAN single point (36 atoms, 144 k-points): 1.8 min on 16 vCPUs (Intel Xeon).", "Together these used 77 vCPU-minutes."]}}